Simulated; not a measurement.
{"formula": "C5H5CoN7O2", "space_group": "P2_1/c", "property": "band gap", "method": {"name": "HSE06, without phonons or spin–orbit coupling", "program": "dft", "known_error": "In our tests on 44 magnetic insulators of 3d metals, HSE06 missed the measured gap, mostly an edge of absorption, by 0.7 eV on average, and was usually too wide."}, "notes": ["The least direct gap is taken within one spin.", "Excitations within a partly filled d shell can absorb light far below this gap.", "Coordinates of k are in the reciprocal axes of the conventional cell.", "The remaining notes are on the crystal's structure and ground state.", "r²SCAN makes azides too stable beside N₂. So an azide can seem stable though the real one would release energy by giving off N₂.", "r²SCAN+rVV10 can choose the wrong magnetic order, or give one to a crystal that really has none."], "caution": "The crystal's structure or ground state is in some doubt; see the notes after the results.", "values": {"band_gap_eV": 3.32, "gap_type": "indirect", "valence_top_at": "Γ", "conduction_bottom_at": "zone-boundary point k = (0.5, 0.5, 0)", "least_direct_gap_eV": 3.37, "least_direct_gap_at": "zone-boundary point k = (0.5, 0, 0)"}, "structure": {"cell": {"a": 6.874, "b": 10.035, "c": 12.651, "beta": 112.61}, "sites": [["Co", "4e", 0.1892, 0.1115, 0.0409], ["C", "4e", 0.2071, 0.1061, 0.2937], ["C", "4e", 0.2064, 0.1995, 0.3752], ["C", "4e", 0.2264, 0.5272, 0.8277], ["C", "4e", 0.2279, 0.053, 0.5105], ["C", "4e", 0.2383, 0.5504, 0.9376], ["O", "4e", 0.1999, 0.0663, 0.8757], ["O", "4e", 0.4867, 0.6114, 0.3877], ["N", "4e", 0.1415, 0.5978, 0.5451], ["N", "4e", 0.1918, 0.195, 0.7195], ["N", "4e", 0.1946, 0.175, 0.1983], ["N", "4e", 0.1998, 0.1808, 0.8251], ["N", "4e", 0.2108, 0.1814, 0.4804], ["N", "4e", 0.243, 0.6841, 0.6063], ["N", "4e", 0.3378, 0.7307, 0.1652], ["H", "4e", 0.2343, 0.6086, 0.7739], ["H", "4e", 0.2339, 0.0315, 0.5955], ["H", "4e", 0.2553, 0.6514, 0.9692], ["H", "4e", 0.3867, 0.5385, 0.3843], ["H", "4e", 0.4305, 0.6559, 0.3136]], "relaxed_in": "r²SCAN+rVV10", "starting_structure": "a measured one from the Crystallography Open Database"}, "ground_state": {"method": "r²SCAN+rVV10", "program": "dft", "energy_above_hull_meV_per_atom": 370, "band_gap_eV": 1.46, "magnetic_order": "ferromagnetic", "kind_of_order_is_decided_in_this_method": false}, "notes_on_the_results": {"notes": ["Both edges belong to the minority spin.", "The remaining notes are on the crystal's structure and ground state.", "The magnetic order is undecided, since the lowest states are too close to rank with confidence.", "The gap depends on the order: in r²SCAN+rVV10 and on the same k-points, another state, with opposed spins and no net moment, has a gap that is 0.10 eV wider."]}, "run_times": {"this_property": ["HSE06 single point with band energies (80 atoms, 12 k-points, bands at 7 k-points, spin-polarised): 3.8 min on 32 vCPUs (Intel Xeon)."]}}